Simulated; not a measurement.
{"material": "amorphous Zr₉₀Al₁₀ oxynitride with 35% N", "family": "amorphous high-κ oxides", "design": {"base": "Zr", "second": "Al", "second_percent": 10, "third": null, "third_percent": 0, "fourth": null, "fourth_percent": 0, "nitrogen": 35}, "nominal_atomic_percent": {"Al": 3.76, "N": 21.84, "O": 40.56, "Zr": 33.84}, "method": "One cell of this glass, which learned potentials quenched from the melt and DFT then relaxed. One cell's values scatter about the glass's. Springs kept the hot anions from pairing. So fast a quench leaves more disorder than a real glass has, and the composition may really crystallise or unmix. VASP then calculated the cells in r²SCAN+rVV10 at one k-point, without spin. A cell counts as relaxed if no force is over 0.15 eV/Å. A learned potential proposes how the ions follow a strain or a field, and directions in which it slides are pinned. That can leave one cell's modulus a fifth too high. The moduli are Voigt's averages, an upper bound. Neighbours are counted within 1.32 times the cation's usual distance to its three nearest anions, and their means are over the cations. The mean bond length averages each kind of bond's median. The formation energy is from the elements' crystals and molecules, whose runs had their own cutoff and k-meshes, with no correction. The electrons' responses are plain r²SCAN's. The spectrum is of independent electrons on a finer mesh, with the empty bands raised by HSE06's shift. Tauc's line is fitted where α is 30,000 to 200,000 per cm, and no gap is given where it ends well below the cells' lowest transitions. The index is at 633 nm, from ε∞ in a finite field, with that spectrum's dispersion.", "check_against_measurements": {"summary": "Against measurements on dense films and bulk glasses of oxides and oxynitrides, this method's mean error, and its root-mean-square error in a change, were: density 1% low and 5% (45 cases); Young's modulus 18% low and 21% (29 cases); index 1% high and 3% (34 cases); dielectric constant κ 3% low and 37% (76 cases); Tauc gap 13% low and 23% (31 cases, and 1 with no value). Over amorphous materials of all sorts, they were 1% high and 2% for 50 bond lengths, and 1% high and 13% for 53 coordination numbers. No formation energy or thermal conductivity was compared.", "properties": {"density": {"bar": "met", "least_change_taken_as_resolved": "12%"}, "Young's modulus": {"bar": "missed, with an error in a change of 21% (23% among films), against a bar of 11% and 64% for predicting no change", "least_change_taken_as_resolved": "26%"}, "refractive index": {"bar": "missed, with an error in a change of 4.1% among films, against a bar of 3.5% and 19% for predicting no change", "least_change_taken_as_resolved": "7%"}, "dielectric constant κ": {"bar": "missed, with an error in a change of 37% (45% among films), against a bar of 15% and 90% for predicting no change", "least_change_taken_as_resolved": "57%"}, "Tauc gap": {"bar": "missed, with an error in a change of 23%, against a bar of 9% and 39% for predicting no change", "least_change_taken_as_resolved": "26%"}, "mean bond length": {"bar": "missed, with an error in a change of 2.7% among films, against a bar of 2% and 22% for predicting no change", "least_change_taken_as_resolved": "4%"}, "mean coordination number": {"bar": "missed, with an error in a change of 13% (15% among films), against a bar of 10% and 69% for predicting no change", "least_change_taken_as_resolved": "17%"}}}, "known_limit": "In the comparison with measurements, five of nine films with much La or Zr had a calculated κ of 1.6 to 1.8 times the measured one, though two of LaLuO₃ had a third too little. So a rise in κ that comes from adding either may not be real.", "atoms_in_the_cell": {"Al": 4, "N": 22, "O": 41, "Zr": 34}, "density_g_per_cm3": 5.27, "youngs_modulus_gpa": 132.559, "mean_coordination": 5.763, "mean_bond_length_angstrom": 2.129, "formation_energy_ev_per_atom": -2.869, "static_dielectric_constant": 25.291, "refractive_index": 2.415, "tauc_gap_ev": 3.216, "bulk_modulus_gpa": 132.127, "shear_modulus_gpa": 49.73, "electronic_dielectric_constant": 5.472, "hse06_gap_between_levels_at_gamma_ev": 3.183, "failures": [], "structure_from_the_learned_potential": {"cubic_cell_side_angstrom": 10.987, "positions_angstrom": {"Al": [[0.205, 4.374, 3.419], [1.926, 0.504, 6.835], [10.067, 0.655, 1.493], [2.77, 0.418, 9.774]], "N": [[0.619, 1.693, 7.297], [7.345, 8.268, 8.665], [6.399, 7.072, 3.218], [1.678, 4.615, 6.826], [9.148, 2.2, 8.044], [4.103, 10.961, 10.945], [2.149, 6.763, 9.723], [4.025, 7.935, 6.668], [0.502, 3.967, 9.35], [7.058, 5.465, 5.56], [5.395, 7.926, 0.446], [10.537, 8.014, 9.308], [9.703, 7.615, 6.041], [0.716, 2.958, 4.463], [4.301, 5.236, 6.016], [9.848, 5.075, 7.271], [4.507, 10.552, 5.927], [8.527, 1.561, 1.957], [8.924, 1.769, 5.297], [3.172, 1.07, 8.093], [8.251, 7.954, 0.416], [6.726, 8.077, 5.994]], "O": [[1.18, 7.156, 7.176], [0.404, 7.643, 1.42], [3.149, 5.721, 1.783], [1.474, 5.527, 4.058], [5.193, 4.858, 0.204], [7.372, 5.362, 8.722], [9.12, 7.5, 3.006], [0.472, 1.766, 1.619], [5.412, 1.981, 9.352], [0.137, 4.768, 1.732], [1.661, 10.062, 9.598], [9.763, 10.471, 8.368], [1.481, 1.662, 10.046], [1.612, 9.742, 6.837], [6.701, 0.084, 7.336], [10.175, 10.675, 0.016], [3.948, 2.42, 5.733], [4.937, 6.363, 9.075], [3.575, 7.655, 3.954], [2.767, 8.218, 1.055], [2.146, 0.394, 5.048], [2.728, 3.387, 0.502], [9.828, 2.53, 10.681], [10.66, 10.769, 3.023], [9.909, 10.185, 5.867], [3.722, 4.168, 8.65], [7.12, 3.833, 3.398], [8.122, 9.898, 3.648], [3.073, 2.093, 3.028], [3.502, 10.177, 3.214], [7.445, 10.836, 10.243], [9.867, 5.02, 4.357], [5.725, 2.419, 1.397], [6.117, 10.357, 1.885], [6.081, 1.617, 4.432], [7.365, 3.414, 10.372], [9.735, 5.613, 10.263], [4.431, 4.255, 3.707], [8.406, 5.179, 1.656], [6.08, 3.184, 7.189], [0.975, 8.292, 4.271]], "Zr": [[2.78, 4.048, 5.111], [3.317, 6.159, 7.606], [10.006, 9.079, 4.186], [1.188, 8.443, 10.549], [2.977, 9.174, 5.316], [0.351, 5.975, 8.835], [5.884, 3.772, 5.194], [0.069, 6.075, 5.8], [8.618, 0.542, 6.921], [7.23, 8.558, 2.206], [9.714, 6.594, 1.026], [2.049, 3.065, 8.321], [0.766, 3.373, 0.334], [3.866, 6.553, 0.02], [7.876, 0.938, 3.755], [5.288, 6.883, 5.044], [6.748, 7.019, 10.109], [1.225, 1.308, 3.46], [4.303, 9.564, 1.376], [5.035, 1.374, 7.312], [5.945, 0.886, 10.975], [10.846, 8.884, 7.347], [8.767, 9.379, 9.942], [10.585, 1.176, 9.312], [2.029, 7.14, 2.771], [4.161, 3.774, 1.741], [10.326, 3.013, 6.284], [7.932, 5.744, 3.675], [5.715, 9.11, 7.244], [8.004, 6.695, 7.007], [9.041, 3.936, 9.183], [4.237, 0.784, 4.262], [7.634, 3.294, 1.429], [5.693, 4.075, 9.149]]}}, "structure_relaxed_by_dft": {"cubic_cell_side_angstrom": 10.956, "positions_angstrom": {"Al": [[0.251, 4.268, 3.423], [1.884, 0.509, 6.815], [10.108, 0.585, 1.536], [2.776, 0.444, 9.706]], "N": [[0.602, 1.697, 7.285], [7.341, 8.248, 8.646], [6.405, 6.95, 3.195], [1.644, 4.563, 6.741], [9.148, 2.196, 8.014], [4.11, 0.063, 10.899], [2.1, 6.778, 9.727], [3.968, 7.924, 6.588], [0.528, 3.982, 9.344], [7.063, 5.423, 5.545], [5.391, 8.02, 0.54], [10.463, 8.008, 9.314], [9.67, 7.58, 6.008], [0.843, 2.846, 4.405], [4.291, 5.224, 6.036], [9.806, 5.084, 7.274], [4.573, 10.446, 5.759], [8.585, 1.515, 1.985], [8.943, 1.76, 5.267], [3.186, 1.041, 8.007], [8.184, 7.922, 0.455], [6.702, 8.007, 5.945]], "O": [[1.151, 7.141, 7.179], [0.387, 7.653, 1.436], [3.147, 5.737, 1.761], [1.483, 5.491, 4.023], [5.204, 4.915, 0.167], [7.325, 5.359, 8.733], [9.138, 7.372, 3.032], [0.544, 1.699, 1.585], [5.299, 2.031, 9.216], [0.132, 4.732, 1.752], [1.598, 10.111, 9.546], [9.679, 10.451, 8.375], [1.512, 1.697, 9.996], [1.553, 9.721, 6.81], [6.662, 0.07, 7.384], [10.165, 10.615, 0.033], [4.016, 2.4, 5.625], [4.883, 6.475, 9.058], [3.598, 7.765, 3.837], [2.732, 8.241, 1.025], [2.235, 0.404, 5.087], [2.762, 3.413, 0.531], [9.795, 2.54, 10.658], [10.725, 10.658, 3.023], [9.821, 10.136, 5.861], [3.679, 4.238, 8.636], [7.161, 3.748, 3.382], [8.152, 9.825, 3.528], [3.225, 2.179, 3.022], [3.047, 10.357, 3.015], [7.324, 10.733, 10.51], [9.89, 4.824, 4.448], [5.758, 2.419, 1.422], [5.733, 10.336, 2.55], [6.148, 1.599, 4.555], [7.287, 3.282, 10.309], [9.687, 5.588, 10.239], [4.48, 4.402, 3.712], [8.396, 5.129, 1.639], [6.099, 3.174, 7.16], [0.956, 8.164, 4.32]], "Zr": [[2.805, 3.976, 5.017], [3.277, 6.174, 7.569], [9.951, 8.995, 4.176], [1.13, 8.485, 10.528], [2.905, 9.168, 5.281], [0.306, 5.98, 8.836], [5.912, 3.731, 5.164], [0.121, 6.079, 5.747], [8.576, 0.564, 6.904], [7.056, 8.514, 2.217], [9.68, 6.575, 1.04], [2.029, 3.089, 8.264], [0.796, 3.358, 0.354], [3.831, 6.603, 0.021], [7.885, 0.898, 3.751], [5.237, 6.823, 4.988], [6.714, 7.017, 10.103], [1.413, 1.159, 3.366], [4.197, 9.627, 1.391], [5.018, 1.359, 7.164], [5.885, 1.073, 10.815], [10.772, 8.868, 7.341], [8.686, 9.378, 9.973], [10.588, 1.16, 9.289], [2.006, 7.131, 2.749], [4.207, 3.819, 1.752], [10.318, 3.027, 6.195], [7.964, 5.671, 3.681], [5.687, 9.058, 7.169], [8.0, 6.647, 6.995], [8.998, 3.908, 9.155], [4.383, 0.671, 4.073], [7.711, 3.236, 1.402], [5.649, 4.095, 9.071]]}}, "run_times": ["melt and quench on the learned potential PET-MAD-S 1.6 (with VASP's single points, to correct its pressure), 6 runs (96 to 101 atoms): 4,256 to 7,794 s each on 4 vCPUs (AMD EPYC, Intel Xeon).", "r²SCAN+rVV10 relaxation in VASP, 6 runs (96 to 101 atoms): 398 to 1,040 s each on 16 vCPUs (AMD EPYC, Intel Xeon).", "r²SCAN response to a field in VASP, 4 runs (96 to 101 atoms): 1,545 to 2,764 s each on 16 vCPUs (AMD EPYC, Intel Xeon).", "r²SCAN+rVV10 force constants in VASP, 4 runs (96 to 101 atoms): 500 to 803 s each on 16 vCPUs (AMD EPYC, Intel Xeon).", "r²SCAN+rVV10 elastic constants in VASP, 6 runs (96 to 101 atoms): 612 to 1,096 s each on 16 vCPUs (AMD EPYC, Intel Xeon).", "HSE06 levels in VASP, 4 runs (96 to 101 atoms): 222 to 673 s each on 16 vCPUs (AMD EPYC, Intel Xeon).", "r²SCAN optical spectrum in VASP, 4 runs (96 to 101 atoms): 769 to 1,023 s each on 16 vCPUs (AMD EPYC)."]}